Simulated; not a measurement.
{"formula": "VOF3", "space_group": "Pca2_1", "property": "electric field gradients and quadrupole couplings", "method": {"name": "r²SCAN+rVV10", "program": "dft", "known_error": "In our tests on 74 crystals, 83 quadrupole couplings of various elements lay typically 10% from the measured ones, and within 25% four times in five, though small ones can be far off."}, "notes": ["The gradients are for atoms at rest. Vzz is the tensor's principal value of largest size. A coupling is the size of eQVzz/h, for the isotope's tabulated quadrupole moment Q (Stone, IAEA, INDC(NDS)-0833, 2021). A site's number counts its element's sites in the structure's order.", "The remaining notes are on the crystal's structure and ground state.", "In our tests on thirteen oxides of pentavalent V, the gap in r²SCAN was from 13% narrower than the measured one to 30% wider, and more often wider."], "caution": "Some of these results are doubtful; see the notes after them.", "values": {"sites": {"V": {"Vzz_1e21_V_per_m2": 9.82, "asymmetry": 0.69, "Vzz_axis": "at 90° to its shortest bond (to O)", "isotope": "51V", "quadrupole_coupling_size_MHz": 12.3, "highest_NQR_line_MHz": 2.51}, "O": {"Vzz_1e21_V_per_m2": 4.18, "asymmetry": 0.71, "isotope": "17O", "quadrupole_coupling_size_MHz": 2.58, "highest_NQR_line_MHz": 0.718}, "F1": {"Vzz_1e21_V_per_m2": -7.03, "asymmetry": 0.89}, "F2": {"Vzz_1e21_V_per_m2": 6.97, "asymmetry": 0.93}, "F3": {"Vzz_1e21_V_per_m2": 11.9, "asymmetry": 0.31}}}, "structure": {"cell": {"a": 7.087, "b": 4.869, "c": 8.077}, "sites": [["V", "4a", -0.0194, 0.03, 0], ["O", "4a", 0.0486, 0.8516, 0.3219], ["F", "4a", 0.0843, 0.72, 0.641], ["F", "4a", 0.0703, 0.7009, 0.9792], ["F", "4a", 0.2602, 0.1406, 0.5355]], "relaxed_in": "r²SCAN+rVV10", "starting_structure": "a calculated one from the Materials Project"}, "ground_state": {"method": "r²SCAN+rVV10", "program": "dft", "energy_above_hull_meV_per_atom": 49, "magnetic_order": "none"}, "notes_on_the_results": {"notes": ["By Löwdin's projections, V's d orbitals hold 3.08 electrons, and dxy + dx²−y² − (dxz + dyz)/2 − dz² is +0.32, with z along the axis of Vzz. These counts move charge from anions to cations, so they compare only between sites with like neighbours, and to about 0.03 electron. A positive imbalance makes Vzz more positive, but uneven p orbitals, which aren't counted, often outweigh it.", "Where the asymmetry is near 1, Vzz's sign and axis say little.", "The remaining notes are on the crystal's structure and ground state.", "The crystal lies 49 meV per atom above another structure of this formula, one from our own calculations in space group P2_1/c.", "Another structure of this formula, one from the Materials Project in space group P2_1/c, lies 32 meV per atom below the crystal."]}, "run_times": {"this_property": ["r²SCAN+rVV10 single point with electric field gradients (20 atoms, 144 k-points): 13 s on 16 vCPUs (AMD EPYC).", "r²SCAN+rVV10 single point (20 atoms, 144 k-points): 29 s on 16 vCPUs (Intel Xeon).", "Together these used 11 vCPU-minutes."]}}